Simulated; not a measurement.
{"formula": "ZnMoTeO6", "space_group": "P2_12_12", "property": "point defect", "of": {"defect": "N on O's site", "site": ["O", "4c", 0.2367, 0.1772, 0.2068]}, "method": {"name": "HSE06 supercell at one k-point, with the atoms held where r²SCAN+rVV10 left them after a search in PBEsol, and corrected for its size", "program": "VASP 6.6.1, with our DFT code for the band gap and the permittivities, and pydefect 0.10.1 for the correction", "known_error": "Only two deep acceptors' levels were checked, which were 0.06 and 0.13 eV deeper than measured; it binds localised holes less deeply than our study in r²SCAN, by up to 2 eV in the widest gaps."}, "notes": ["Charges from +3 to −1 were calculated, in a supercell of 72 atoms whose images lie 10.3 Å apart. There, at one mean-value k-point, away from Γ, VASP relaxed 18 defect structures with PBEsol, and then, with r²SCAN+rVV10, the best at each charge that the defect held. A relaxation stops, often at its first step in the second functional, once it is predicted to gain under 4 meV more in the first or 8 meV in the second, and that gain is counted. One that runs out of steps may have up to 50 meV left. The size correction (after Kumagai and Oba) uses a static permittivity of 7 to 23 by axis. Of three sites it is on the one that is lowest at a charge of −1, by 0.25 and 0.42 eV in PBEsol. Its other charges were started only there, and on another site its levels may differ.", "In such a compound of Mo, HSE06's gap may be too wide as well as too narrow, and the levels' depths err with it.", "The remaining notes are on the crystal's structure and ground state.", "In a wide-gap oxide of Ti, V, Nb, Ta, Mo or W, the gap in r²SCAN+rVV10 is typically 0 to 15% below the measured edge of absorption, by our tests."], "caution": "Some of these results are doubtful; see the notes after them.", "structure": {"cell": {"a": 5.019, "b": 5.241, "c": 8.812}, "sites": [["Zn", "2a", 0, 0, 0.0237], ["Mo", "2b", 0, 0.5, 0.6892], ["Te", "2b", 0, 0.5, 0.2478], ["O", "4c", 0.1523, 0.2845, 0.5721], ["O", "4c", 0.2238, 0.6745, 0.1072], ["O", "4c", 0.2367, 0.1772, 0.2068]], "relaxed_in": "r²SCAN+rVV10", "starting_structure": "a measured one from the Crystallography Open Database"}, "values": {"host_band_gap_eV": 4.13, "stable_charges": [3, 2, -1], "further_charges_may_be_stable": true, "transition_levels": [{"charges": "+3/+2", "above_valence_band_eV": 1.21, "below_conduction_band_eV": 2.92}, {"charges": "+2/-1", "above_valence_band_eV": 1.39, "below_conduction_band_eV": 2.74}]}, "ground_state": {"method": "r²SCAN+rVV10", "program": "our DFT code", "energy_above_hull_meV_per_atom": 13, "magnetic_order": "none"}, "notes_on_the_results": {"notes": ["VASP then ran HSE06 on six of the defect's structures and on the perfect cell, with the atoms held. Those are the states that were stable in r²SCAN or might become so, and the hybrid hasn't tested any other charge. The valence-band top is the perfect cell's highest level, moved by r²SCAN's step from its k-point to the true top, and the gap of 4.1 eV is HSE06's by our DFT code. These values leave out spin–orbit coupling, which narrows the ground state's gap by 0.03 eV.", "As the Fermi level rises through the gap, the defect's charge goes from +3 to +2, then −1. (+3/+2) lies 1.21 eV above the valence-band top and 2.92 eV below the conduction-band bottom. (+2/−1) lies 1.39 eV above the valence-band top and 2.74 eV below the conduction-band bottom. It takes more than one electron at once (negative U), and there the charge +1 lies 0.11 eV higher and 0 lies 0.06 eV higher.", "Counting from the valence-band top, the study from r²SCAN+rVV10's energies, in the same gap, has (+3/+1) at 1.12 eV; (+1/0) at 1.26 eV; (0/−1) at 1.33 eV. That study's energy at a charge of 0 isn't plain r²SCAN's, whose self-interaction tends to spread a carrier. The trapped hole's energy is taken from its orbital, as calculated in the same structure without that carrier.", "At a charge of −1, it has 1 Mo at 1.84 Å, 1 Te at 2.00 Å and 1 Zn at 2.10 Å, where O had 1 Mo at 1.86 Å, 1 Te at 2.10 Å and 1 Zn at 2.21 Å. At a charge of +2, with one unpaired electron and 85% of the atoms' spin on one N and one O, it has 1 O at 1.30 Å, 1 Mo at 2.02 Å and 1 Te at 2.18 Å, where O had 1 Mo at 1.86 Å, 1 Te at 2.10 Å and 1 Zn at 2.21 Å (of which 1 Zn is now 2.80 Å away), and lies 0.3 Å off the site, and one O atom has moved 1.4 Å towards the defect's site. At a charge of +3, with two unpaired electrons and 81% of the atoms' spin on one N and one O, it has 1 O at 1.23 Å and 1 Mo at 2.05 Å, where O had 1 Mo at 1.86 Å, 1 Te at 2.10 Å and 1 Zn at 2.21 Å (of which 1 Zn is now 2.72 Å away and 1 Te is now 2.53 Å away), and lies 0.3 Å off the site, and one O atom has moved 1.3 Å towards the defect's site.", "At a charge of −1, HSE06 leaves a force of 0.7 eV/Å, net of any in the perfect cell, on an atom, so that state might gain up to some tenths of an eV by relaxing. With self-interaction taken out, the study in r²SCAN traps a hole 1.33 eV from the valence-band top, at a charge of 0. Methods can differ by half an eV or more on such a carrier, even on one structure.", "At a charge of +3 at least one starting structure didn't settle, or rearranged the whole cell, and is left out.", "No charge more positive than +3 was calculated, though it may reach one, so a level may be missing. Each charge's spin was chosen at a k-point that splits degenerate levels, and in PBEsol unless another came close there, so a higher one may be the true one. Only the nearest neighbours are listed, so longer bonds may be left out."]}, "run_times": {"this_property": ["Our DFT code, r²SCAN single point, 2 runs (18 atoms): 11 s (48 k-points) and 30 s (150 k-points) on 4 vCPUs (Intel Xeon 6975P-C).", "Our DFT code, r²SCAN single point with band energies (18 atoms, 48 k-points, bands at 71 k-points): 10 s on 16 vCPUs (AMD EPYC).", "Our DFT code, r²SCAN single point with band energies, 3 runs (18 atoms): from 12 s (48 k-points, bands at 17 k-points) to 40 s (48 k-points, bands at 46 k-points) on 4 vCPUs (Intel Xeon), summing to 71 s.", "Our DFT code, HSE06 single point with band energies (18 atoms, 24 k-points, bands at 7 k-points): 1.7 min on 16 vCPUs (AMD EPYC).", "Our DFT code, r²SCAN DFPT Γ-point phonons, permittivity and Born charges with their ground state (18 atoms, 48 k-points, further k-points of its own for the field's response): 4.5 min on 4 vCPUs (Intel Xeon Platinum 8488C).", "pydefect, finite-size charge corrections, 30 runs: 2 to 3 s each on 4 vCPUs, summing to 62 s.", "Its runs, timed or not, include those on the perfect crystal, and the semilocal search for the defect's structures."]}}